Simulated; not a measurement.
{"fragment": "ZrF3", "formula": "ZrF3", "face": "D0₂₃-ZrAl₃(110)", "about": "Part of a network of reactions for the thermal atomic layer deposition of ZrAl3 on itself. The slab was cut from the crystal at rev-vdW-DF2's lattice (a = 4.007, c = 17.296 Å), and is 8.6 Å thick, with its lowest 57% of atoms held and Al outermost. In rev-vdW-DF2 it had the lowest surface energy of 26 endings of 5 low-index faces that aren't polar, each in its smallest cell, at chemical potentials midway between those of the film's equilibria with its two neighbouring solids. In rev-vdW-DF2's tests of this slab with Cl, CO and an adatom, a finer k-mesh than the energies' moved an energy of adsorption by up to 0.03 eV (1.9%), a wider cell (where the site was the same) by 0.01 eV (0.7%), and more held layers by 0.05 eV (3.6%), where the percentages are of those energies' mean size. The film is taken to be this form of the crystal, though it may grow in another, or be amorphous.", "method": "Plane-wave PAW DFT. rev-vdW-DF2 made the structures and vibrations, from starts that learned potentials proposed, and r²SCAN+rVV10, optB88-vdW and RPBE are single points on those structures. optB88-vdW is close kin to rev-vdW-DF2, so their agreement shows little, and RPBE has no dispersion, so it binds large fragments too weakly. A star marks what is adsorbed. Each fragment is alone in its cell on a clean face, where a film that grows is crowded and rough. Energies are electronic, with no zero-point energy unless they say so. The slab is Al66Zr18, with its lowest 48 atoms held, in a cell of 1.47 nm² by 25 Å, with a dipole correction. Its k-mesh is 2×2 shifted for structures and 3×3 shifted for energies, which are extrapolated from a Gaussian smearing of 0.2 eV. Each energy had a search for lower electronic states. rev-vdW-DF2's also tested for a magnet, and the other methods have spin only where it found one. Free molecules and solids were relaxed in rev-vdW-DF2 too, in cells and meshes of their own, and each method has one cutoff for them and the slab. Atoms count as bonded within 1.22 times the sum of their covalent radii plus 0.1 Å, and hollows of different stacking aren't told apart. Wavenumbers are with the slab held still, so by the reduced mass the stretch of a bond to one of its atoms is too low, by up to about half where that atom is much the lighter.", "search": "The learned potential PET-MAD relaxed 112 starts, which were made by docking it at random sites. It then tried 64 changes to the lowest. Another learned potential relaxed 144 more starts. DFT relaxed 5 of the proposed structures.", "known_errors": ["Against 9 binding energies of H, O and small molecules on Ru, Rh and Ir, derived from measurements, the mean absolute error was 0.33 eV (29% of the mean size) in rev-vdW-DF2, 0.49 (43%) in r²SCAN+rVV10, 0.33 (29%) in optB88-vdW and 0.29 (25%) in RPBE. In rev-vdW-DF2, all of them were too strong. RPBE's error is mostly that of NH₃ and two alkanes, which it binds too weakly or not at all. In rev-vdW-DF2, 7 differences between them of over 0.2 eV (0.61 on average) were 25% off, and 100% had the right sign. So rev-vdW-DF2 missed our pass mark (0.2 eV and 25%, with differences under 50% off and 85% right in sign). Trends between faces are barely tested. No measured case had a halogen, a precursor or a large ligand, or was on Mo or a compound.", "In all 26 whole reactions that were checked against tabulated enthalpies (of metal halides, carbonyls and RuO₄), all four methods put the way from the gaseous precursor to the film too far uphill, by a mean 1.6 to 1.9 eV a molecule (47% to 57% of the mean size). Their spread doesn't show this error, and how it's shared among the steps is unknown.", "A random 75 early fragments were searched again, about three times as hard and from another seed. In rev-vdW-DF2 that found a state over 0.1 eV lower (3% of a mean formation energy) in 6 of them, by at most 0.8 eV. The larger ones among them had had about 50 to 65 starts on PET-MAD, where later ones have 112."], "first_starts_that_became_something_else_on_PET-MAD": {"ZrF2* + F*": 2}, "adsorption_energy_eV": {"reaction": "ZrF3(g) → ZrF3*", "unpaired_electrons_in_the_gas": 1, "rev-vdW-DF2": -2.71, "r²SCAN+rVV10": -2.97, "optB88-vdW": -2.73, "RPBE": -1.93, "range": "1.04 eV, 40% of their mean size (0.26 eV without RPBE)", "signs": "agree"}, "formation_energy_eV": {"reaction": "Zr(solid) + 3 HF(g) → ZrF3* + 1.5 H2(g)", "rev-vdW-DF2": -5.96, "r²SCAN+rVV10": -6.42, "optB88-vdW": -6.25, "RPBE": -5.4, "range": "1.02 eV, 17% of their mean size (0.46 eV without RPBE)", "signs": "agree"}, "desorption": {"about": "Whole, by detailed balance with an ideal gas, assuming that every collision sticks with no barrier, on 15 sites a nm². It may react sooner. The adsorbate's atoms vibrate harmonically on a rigid slab, with imaginary modes and those under 50 cm⁻¹ raised to that, which understates the entropy of what is loosely bound.", "°C": [200, 300, 400], "rev-vdW-DF2_zero_point_change_on_adsorbing_eV": 0.04, "free_energy_of_adsorption_at_10_Pa_eV": {"rev-vdW-DF2": [-1.31, -1.03, -0.76], "r²SCAN+rVV10": [-1.58, -1.3, -1.02], "optB88-vdW": [-1.34, -1.06, -0.79], "RPBE": [-0.54, -0.26, 0.02]}, "log10_rate_constant_per_s": {"rev-vdW-DF2": [-10.1, -5.3, -1.9], "r²SCAN+rVV10": [-13.0, -7.6, -3.9], "optB88-vdW": [-10.4, -5.5, -2.1], "RPBE": [-1.9, 1.5, 3.9], "range": [11.1, 9.1, 7.8], "range_without_RPBE": [2.9, 2.3, 2.0]}}, "in_rev-vdW-DF2": {"bonded": "Zr to 5 Al; F to 1 Al (×2)", "bonds_to_the_slab_Å": {"Zr1–Al(s)": [2.87, 2.9, 2.99, 3.07, 3.11], "F3–Al(s)": [1.84], "F4–Al(s)": [1.85]}, "own_bonds_Å": {"Zr1–F2": 1.92, "Zr1–F3": 2.15, "Zr1–F4": 2.14}, "bader_charge_e": -0.67, "bader_charges_e": {"Zr1": 1.78, "F2": -0.67, "F3": -0.89, "F4": -0.88}, "work_function_eV": {"clean": 4.21, "with_it": 4.79}, "largest_move_of_a_slab_atom_Å": 0.28, "wavenumbers_cm-1": "37 95 107 119 132 147 162 331 340 391 406 606", "poses_and_their_eV_above_it_on_the_structures_mesh": [["Zr to 5 Al; F to 1 Al (×2)", 0.0], ["Zr to 4 Al and 1 Zr; F to 1 Al (×3)", 0.01], ["Zr to 4 Al and 1 Zr; F to 1 Al (×2)", 0.27]], "structure_Å": "Zr1 0.00 0.00 1.49; F2 0.14 0.35 3.38; F3 2.13 -0.29 1.60; F4 -2.11 -0.11 1.81; Al(s) -0.09 -0.06 -1.40; Al(s) -2.62 0.38 0.10; Al(s) -0.55 2.44 0.10; Al(s) 0.45 -2.59 -0.18; Al(s) 2.51 -0.59 -0.18"}, "run_times": ["a search for a fragment's poses with the learned potential PET-MAD (88 atoms): 377 s on 16 vCPUs (AMD EPYC).", "relaxations with a learned potential, and not DFT (88 atoms): 25 s on one shared H100.", "rev-vdW-DF2 relaxation of a slab, 6 runs (84 to 88 atoms): 34 to 385 s each on 16 vCPUs (AMD EPYC, Intel Xeon).", "rev-vdW-DF2 single point on a slab, with a search for lower electronic states, 4 runs (84 to 88 atoms): 63 to 272 s each on 16 vCPUs (AMD EPYC, Intel Xeon).", "r²SCAN+rVV10 single point on a slab, with a search for lower electronic states, 2 runs (84 to 88 atoms): 99 to 109 s each on 16 vCPUs (AMD EPYC).", "optB88-vdW single point on a slab, with a search for lower electronic states, 2 runs (84 to 88 atoms): 53 to 56 s each on 16 vCPUs (AMD EPYC, Intel Xeon).", "RPBE single point on a slab, with a search for lower electronic states, 2 runs (84 to 88 atoms): 23 to 31 s each on 16 vCPUs (AMD EPYC).", "rev-vdW-DF2 force constants of an adsorbate by finite differences in the DFT code (88 atoms): 313 s on 16 vCPUs (AMD EPYC)."]}